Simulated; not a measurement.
{"material": "amorphous P₀.₈Ti₀.₂O₂.₄ on 4H-SiC", "family": "amorphous insulators on GaN and silicon carbide", "design": {"channel": "4H-SiC", "host": "P", "guest": "Ti", "share": 0.2, "nitrogen": 0}, "what": "one cell of amorphous P₀.₈Ti₀.₂O₂.₄", "formula": "Ti6O72P24", "method": "Quenched from the melt with the learned potential PET-MAD, which also gave the vibrations, and relaxed with its cell in r²SCAN (our DFT code). The gap with vibrations is from one snapshot, so its difference from the gap at rest is noisy. A gap is at Γ. It passes over one filled level for every 20 anions, and up to as many empty ones that are spread over fewer than ten atoms. The optical permittivity is from r²SCAN in VASP.", "check_against_measurements": {"summary": "Barriers for holes were compared with 18 photoemission values from three groups, mostly of simple oxides on GaN. A change of insulator within one group's values was 0.63 eV off, against 1.03 eV for predicting no change, but among the metal oxides alone it was hardly better than predicting no change. Barriers for electrons failed the same check (1.6 eV off, no better than no change), and oxynitrides, the interface's own dipole and the other properties are unchecked.", "properties": {"barrier for holes": {"bar": "missed, with an error in a change of 0.63 eV, where 0.5 was allowed and predicting no change gives 1.03", "least_change_taken_as_resolved": "0.65 eV"}}, "failed": {"barrier for electrons": "an error in a change of 1.63 eV, against a bar of 0.50 and 1.60 for predicting no change"}}, "known_limit": "Against 12 measured cases on GaN and SiC, ten of this method's conduction edges were within about 0.8 eV, as often high as low. MgO's was about 3 eV too low, and that of an oxide of Al and Ti 1.5 eV too high. So a change in the barrier for electrons between insulators was no better than predicting none.", "caveats": ["By our own rule, a cell is partly crystallised if its cations' strongest Bragg peak is over half a perfect crystal's. Glassy ones have 0.15 to 0.4 of it, and some lie between.", "The hybrid's gaps of these glasses can miss those of real films by about 2 eV either way. Silica's is 9.9 eV against a measured 8.9 (Afanas'ev and Stesmans, 2000), and MgO's barriers on GaN are 2.3 eV for holes and 0.1 for electrons, against a measured 1.2 and 2.8 (Supardan and colleagues, 2019)."], "quench_ps": 13.8, "partly_crystallised": false, "density_g_cm3": 1.976, "optical_permittivity_zz": 2.289, "gap_ev": {"r2scan": 3.194, "hse06": 4.455, "dielectric_dependent_pbe0": 7.165, "dielectric_dependent_pbe0_with_vibrations": 6.971}, "cations": {"P": {"anions_around": 4.0, "median_bond_angstrom": 1.553}, "Ti": {"anions_around": 5.5, "median_bond_angstrom": 1.912}}, "largest_force_left_ev_angstrom": 0.019, "structure_from_learned_potential": {"lattice_angstrom": [[12.339, 0.0, 0.0], [0.0, 12.339, 0.0], [0.0, 0.0, 12.339]], "sites_fractional": [["O", 0.4386, 0.4584, 0.4072], ["P", 0.2387, 0.3686, 0.7984], ["P", 0.1105, 0.3463, 0.2094], ["O", 0.8449, 0.635, 0.7849], ["P", 0.4628, 0.3948, 0.844], ["O", 0.6912, 0.0632, 0.0743], ["O", 0.3315, 0.5185, 0.5762], ["P", 0.7891, 0.1006, 0.0148], ["O", 0.1946, 0.8479, 0.5311], ["O", 0.5178, 0.982, 0.4793], ["P", 0.1445, 0.2034, 0.9387], ["O", 0.0914, 0.3196, 0.4936], ["O", 0.5296, 0.7897, 0.1219], ["O", 0.1829, 0.2855, 0.2995], ["O", 0.5638, 0.8596, 0.6366], ["P", 0.4909, 0.949, 0.5945], ["O", 0.3738, 0.8958, 0.587], ["O", 0.82, 0.7982, 0.3606], ["P", 0.3311, 0.2359, 0.6147], ["O", 0.3421, 0.3548, 0.874], ["O", 0.4545, 0.4586, 0.7408], ["P", 0.3442, 0.7525, 0.3348], ["O", 0.494, 0.0484, 0.6629], ["O", 0.0796, 0.8506, 0.1798], ["O", 0.2306, 0.9139, 0.7253], ["O", 0.482, 0.9683, 0.0083], ["O", 0.3306, 0.795, 0.0638], ["O", 0.0028, 0.9042, 0.5635], ["O", 0.018, 0.2584, 0.1788], ["O", 0.4567, 0.8803, 0.8293], ["P", 0.0971, 0.9157, 0.4764], ["O", 0.1473, 0.3153, 0.8684], ["Ti", 0.5597, 0.91, 0.3543], ["O", 0.022, 0.2085, 0.9798], ["O", 0.157, 0.3972, 0.1147], ["O", 0.0746, 0.7074, 0.0231], ["O", 0.7423, 0.6447, 0.2309], ["Ti", 0.5298, 0.1582, 0.7659], ["O", 0.731, 0.8612, 0.2143], ["P", 0.9496, 0.2648, 0.07], ["O", 0.9002, 0.3666, 0.0418], ["O", 0.2924, 0.1304, 0.5808], ["O", 0.2385, 0.8133, 0.2884], ["O", 0.2272, 0.1944, 0.0216], ["O", 0.7152, 0.857, 0.009], ["Ti", 0.1513, 0.9596, 0.8544], ["P", 0.0492, 0.816, 0.0587], ["O", 0.8685, 0.8174, 0.8819], ["O", 0.39, 0.6874, 0.2322], ["P", 0.4132, 0.9726, 0.9032], ["P", 0.0002, 0.8399, 0.6775], ["O", 0.3351, 0.3217, 0.5208], ["P", 0.7339, 0.1086, 0.7918], ["O", 0.2918, 0.9566, 0.9211], ["O", 0.03, 0.9233, 0.767], ["P", 0.4608, 0.6028, 0.935], ["O", 0.0648, 0.7414, 0.678], ["O", 0.8726, 0.8203, 0.686], ["Ti", 0.355, 0.5902, 0.705], ["O", 0.4821, 0.6674, 0.6963], ["O", 0.0847, 0.9118, 0.9851], ["O", 0.2241, 0.483, 0.7661], ["O", 0.3238, 0.6825, 0.4268], ["O", 0.533, 0.2971, 0.8562], ["Ti", 0.5935, 0.9278, 0.0985], ["P", 0.3456, 0.444, 0.4765], ["O", 0.6327, 0.0483, 0.8343], ["O", 0.4406, 0.619, 0.0585], ["P", 0.2683, 0.8425, 0.634], ["O", 0.2462, 0.2892, 0.7014], ["P", 0.8181, 0.7486, 0.779], ["P", 0.7997, 0.9216, 0.3162], ["O", 0.8929, 0.9853, 0.2848], ["P", 0.724, 0.7457, 0.2864], ["P", 0.1382, 0.3657, 0.3969], ["P", 0.116, 0.7762, 0.2804], ["O", 0.1366, 0.1097, 0.8549], ["O", 0.6767, 0.2001, 0.7282], ["O", 0.5496, 0.9809, 0.2253], ["O", 0.4975, 0.4782, 0.9368], ["P", 0.4171, 0.7342, 0.116], ["O", 0.8589, 0.9986, 0.9774], ["O", 0.6993, 0.7835, 0.7773], ["Ti", 0.5501, 0.7737, 0.7672], ["O", 0.4272, 0.0872, 0.8576], ["O", 0.2309, 0.4524, 0.4133], ["O", 0.1218, 0.0241, 0.4411], ["O", 0.4393, 0.2453, 0.6754], ["P", 0.8327, 0.8726, 0.9868], ["O", 0.5502, 0.6779, 0.8987], ["O", 0.6179, 0.7664, 0.3499], ["O", 0.8271, 0.0524, 0.7468], ["O", 0.9153, 0.8345, 0.0728], ["O", 0.7744, 0.1684, 0.9114], ["O", 0.0618, 0.833, 0.3837], ["O", 0.2855, 0.7262, 0.6665], ["O", 0.8649, 0.1666, 0.0917], ["O", 0.06, 0.4198, 0.3055], ["O", 0.0917, 0.6622, 0.2724], ["O", 0.4203, 0.8495, 0.3471], ["O", 0.3597, 0.6125, 0.8669], ["O", 0.7073, 0.9685, 0.3834]]}, "structure_after_r2scan": {"lattice_angstrom": [[12.421, -0.394, -0.251], [-0.394, 11.97, 0.381], [-0.251, 0.381, 12.365]], "sites_fractional": [["O", 0.4508, 0.4855, 0.4259], ["P", 0.2375, 0.3561, 0.7923], ["P", 0.1369, 0.3532, 0.1919], ["O", 0.8687, 0.6528, 0.8463], ["P", 0.4592, 0.3934, 0.853], ["O", 0.6946, 0.0662, 0.075], ["O", 0.3278, 0.5202, 0.5811], ["P", 0.7932, 0.1084, 0.0183], ["O", 0.1988, 0.8623, 0.5284], ["O", 0.5257, 0.9872, 0.4764], ["P", 0.1402, 0.1809, 0.9335], ["O", 0.0892, 0.3366, 0.4708], ["O", 0.5232, 0.7811, 0.1335], ["O", 0.1968, 0.2946, 0.2961], ["O", 0.5752, 0.88, 0.651], ["P", 0.5009, 0.9622, 0.5952], ["O", 0.3833, 0.9005, 0.5923], ["O", 0.8145, 0.8019, 0.3721], ["P", 0.3288, 0.2387, 0.6126], ["O", 0.3396, 0.3365, 0.87], ["O", 0.4523, 0.4695, 0.7527], ["P", 0.3361, 0.7555, 0.3342], ["O", 0.5045, 0.0712, 0.6475], ["O", 0.0618, 0.8402, 0.1803], ["O", 0.2357, 0.9173, 0.7219], ["O", 0.4847, 0.9653, 0.0057], ["O", 0.3266, 0.7864, 0.0602], ["O", 0.0044, 0.8946, 0.561], ["O", 0.0399, 0.2624, 0.1634], ["O", 0.4541, 0.8752, 0.8303], ["P", 0.096, 0.9236, 0.4758], ["O", 0.1439, 0.2973, 0.858], ["Ti", 0.5616, 0.9163, 0.3553], ["O", 0.0222, 0.187, 0.9771], ["O", 0.1949, 0.3986, 0.0987], ["O", 0.0583, 0.6789, 0.0493], ["O", 0.7226, 0.6332, 0.2658], ["Ti", 0.5343, 0.1716, 0.7614], ["O", 0.7235, 0.8558, 0.2182], ["P", 0.9686, 0.2674, 0.0545], ["O", 0.9405, 0.3753, 0.0083], ["O", 0.2935, 0.1266, 0.5839], ["O", 0.231, 0.814, 0.2825], ["O", 0.2255, 0.1714, 0.016], ["O", 0.708, 0.8563, 0.009], ["Ti", 0.1541, 0.9388, 0.8536], ["P", 0.0364, 0.7938, 0.0623], ["O", 0.842, 0.8606, 0.8632], ["O", 0.3733, 0.6809, 0.2401], ["P", 0.4157, 0.9666, 0.8989], ["P", 0.9998, 0.8114, 0.6691], ["O", 0.3295, 0.3272, 0.5134], ["P", 0.7368, 0.1261, 0.7912], ["O", 0.2942, 0.9489, 0.9176], ["O", 0.0386, 0.8835, 0.7647], ["P", 0.4498, 0.5979, 0.9477], ["O", 0.0535, 0.7092, 0.6575], ["O", 0.8717, 0.7986, 0.6821], ["Ti", 0.3461, 0.5909, 0.7092], ["O", 0.4756, 0.6789, 0.7016], ["O", 0.0841, 0.8867, 0.982], ["O", 0.2242, 0.4763, 0.7637], ["O", 0.3158, 0.6893, 0.4342], ["O", 0.5345, 0.3011, 0.8624], ["Ti", 0.5942, 0.9245, 0.1017], ["P", 0.35, 0.4591, 0.4788], ["O", 0.6359, 0.0542, 0.829], ["O", 0.4268, 0.6072, 0.0704], ["P", 0.2723, 0.8502, 0.6338], ["O", 0.2422, 0.285, 0.6927], ["P", 0.8199, 0.7485, 0.7924], ["P", 0.7989, 0.9259, 0.3128], ["O", 0.8928, 0.9898, 0.2712], ["P", 0.7125, 0.7419, 0.3063], ["P", 0.1479, 0.3811, 0.3779], ["P", 0.1068, 0.7748, 0.2882], ["O", 0.1247, 0.0886, 0.851], ["O", 0.679, 0.2247, 0.7315], ["O", 0.5548, 0.9845, 0.2202], ["O", 0.4823, 0.4697, 0.9533], ["P", 0.4081, 0.725, 0.1222], ["O", 0.8619, 0.0057, 0.9942], ["O", 0.6987, 0.7453, 0.768], ["Ti", 0.5533, 0.7743, 0.7757], ["O", 0.4311, 0.085, 0.8455], ["O", 0.2447, 0.4702, 0.3993], ["O", 0.1125, 0.0407, 0.4435], ["O", 0.4363, 0.2606, 0.6753], ["P", 0.8236, 0.8778, 0.9828], ["O", 0.5436, 0.6774, 0.9148], ["O", 0.6112, 0.7688, 0.3665], ["O", 0.8279, 0.0788, 0.7453], ["O", 0.9046, 0.8131, 0.0563], ["O", 0.7799, 0.1792, 0.9114], ["O", 0.0628, 0.8442, 0.3806], ["O", 0.2785, 0.7273, 0.6674], ["O", 0.8692, 0.1819, 0.0922], ["O", 0.0848, 0.4347, 0.2716], ["O", 0.0784, 0.6564, 0.3017], ["O", 0.4178, 0.8557, 0.3367], ["O", 0.352, 0.6091, 0.8728], ["O", 0.7133, 0.9771, 0.3751]]}, "run_times": ["r²SCAN and HSE06 on the channel's crystal in our DFT code (8 atoms): 8 s on 16 vCPUs (Intel Xeon).", "melt, quench and vibrations of the glass with PET-MAD, 6 runs (102 atoms): 965 to 1,821 s each on 4 vCPUs (AMD EPYC, Intel Xeon).", "r²SCAN relaxation of the glass in our DFT code, 6 runs (102 atoms): 288 to 1,166 s each on 16 vCPUs (AMD EPYC, Intel Xeon).", "levels of the glass in our DFT code, once with HSE06 and twice with dielectric-dependent PBE0, 6 runs (102 atoms): 188 to 646 s each on 16 vCPUs (AMD EPYC, Intel Xeon).", "melt and quench of the insulator on the channel with PET-MAD, 10 runs (282 atoms): 1,175 to 1,915 s each on 16 vCPUs (AMD EPYC).", "r²SCAN relaxation of the stack in our DFT code, 10 runs (378 atoms): 286 to 850 s each on 16 vCPUs (AMD EPYC, Intel Xeon)."]}